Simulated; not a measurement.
{"formula": "Sc9HfAl2", "space_group": "P4/mmm", "property": "Bader charges", "method": {"name": "r²SCAN, with Bader's analysis of the density", "program": "our DFT code", "known_error": "In our tests on over 100 crystals, our DFT code's and VASP's mean charges of an element differed by 0.01 e in the median, and by about 0.3 e at most, in perchlorates, where our DFT code's match a calculation with all the electrons."}, "notes": ["Sites are numbered by element in the order of the structure's list, and are given only where an element's atoms differ by 0.05 e or more.", "A Bader charge is not an oxidation state: in a salt it's usually smaller, and in an alloy it also counts how the atoms share the space.", "Our own script averages the atoms' charges, and gives any maximum of the density on a bond between two like atoms of a non-metal or metalloid to those atoms.", "Electrons between the atoms, as in an electride, count as an atom's unless the density has a maximum there.", "The values leave out spin–orbit coupling.", "The remaining notes are on the crystal's structure and ground state.", "r²SCAN can give a metal moments that are too large, or that the real one lacks, and can choose the wrong order."], "values": {"mean_charges_e": {"Sc": 0.84, "Hf": -2.67, "Al": -2.31}, "charges_of_unlike_sites_e": {"Sc1": 1.01, "Sc2": 0.9, "Sc3": 0.49, "Sc4": 0.95}, "mean_basin_volumes_Å3": {"Sc": 16.7, "Hf": 44.2, "Al": 37.0}, "electrons_outside_the_atoms_per_formula_unit": 0.3}, "structure": {"cell": {"a": 4.472, "c": 13.549}, "sites": [["Sc", "1a", 0, 0, 0], ["Sc", "2e", 0, 0.5, 0.5], ["Sc", "2g", 0, 0, 0.3395], ["Sc", "4i", 0, 0.5, 0.1708], ["Hf", "1c", 0.5, 0.5, 0], ["Al", "2h", 0.5, 0.5, 0.3367]], "relaxed_in": "r²SCAN", "starting_structure": "a calculated one from the Alexandria database"}, "ground_state": {"method": "r²SCAN", "program": "our DFT code", "energy_above_hull_meV_per_atom": 68, "magnetic_order": "antiferromagnetic"}, "notes_on_the_results": {"notes": ["The density has maxima away from the nuclei, whose 0.30 electrons per formula unit belong to no atom."]}, "run_times": {"this_property": ["Our DFT code, r²SCAN single point with Bader charges (24 atoms, 162 k-points, spin-polarised): 89 s on 16 vCPUs (AMD EPYC)."]}}